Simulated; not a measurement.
{"title": "B(C₂H₅)₃(g) + NH₂* → NH(B(C₂H₅)₂)* + C₂H₆(g), at a surface Ga atom on GaN(10-10)", "sort": "exchange with a surface group", "process": "epitaxy on GaN from the vapour, or its doping, pretreatment or contamination", "equation": "B(C₂H₅)₃(g) + NH₂* → NH(B(C₂H₅)₂)* + C₂H₆(g)", "surface": "GaN(10-10): the unreconstructed m-plane. It is clean but for the reacting site. The site is two bonded surface atoms (Ga and N), of which the first bears NH₂ and the second H. The step takes place at the first of those two atoms. In the equation, * marks a group on the surface.", "molecules": ["triethylborane"], "series": [{"series": "exchange with a surface group, as the reaction changes (crystal: GaN; face: (10-10); cover of the other sites: none; other atom's group: H; at a surface Ga atom)", "what_changes": "the reaction", "here": "B(C₂H₅)₃(g) + NH₂* → NH(B(C₂H₅)₂)* + C₂H₆(g)"}, {"series": "exchange with a surface group, as the crystal changes (reaction: B(C₂H₅)₃(g) + NH₂* → NH(B(C₂H₅)₂)* + C₂H₆(g); face: (10-10); cover of the other sites: none; other atom's group: H)", "what_changes": "the crystal", "here": "GaN, at a surface Ga atom"}], "method": {"slab": "The slab has 6 atomic layers, and was built at the bulk's r²SCAN+rVV10 lattice constants. Its lowest two layers are held, as is the underside's ending of H. The top's reconstruction and cover were chosen, and weren't tested against others. For this record DFT relaxed all but the 48 held atoms of the slab's 116 (Ga₄₈N₄₉H₁₉), in a periodic cell of 12.71 by 10.35 Å at 90° (1.32 nm²) that is 27.5 Å high.", "dft": "Plane-wave PAW DFT in our DFT code, with a cutoff of 510 eV (around which the plane waves fade out), a 2×2 mesh of k-points shifted from Γ by 0.5 and 0.5 of a step, Gaussian smearing of 0.02 eV and a dipole correction. Each gas is one molecule in a box, at the same cutoff. Structures were converged on r²SCAN+rVV10's own forces, to 0.03 eV/Å unless a doubt says otherwise, by our optimiser, in which a learned potential only chooses the next point. Each energy is then a single point with a search for lower electronic states, magnetic ones included. The values in HSE06-D3(BJ), rev-vdW-DF2, RPBE and ωB97M-V are such single points on r²SCAN+rVV10's structures, and not those methods' own minima or saddles. RPBE has no dispersion term, so can put a state that dispersion binds, as it does a large adsorbed molecule, far too high.", "search": "Paths were searched with the potential PET-MAD (PET-MAD-S 1.6, learned from r²SCAN without spin), with D3(BJ) added. From 2 choices of reacting atoms it relaxed 112 poses with the bonds half made, tried to climb from 20 of them to saddles, and drove the bonds from 10 other starts, and found 19 paths, repeats included. 3 of the lowest paths were then tried in DFT. The record gives one that runs downhill from the gas if there is one, and otherwise the lowest, preferring those without side reactions. Each saddle has a negative curvature in DFT, and was followed down on both sides. A lower path, or another reaction altogether, may exist. Any barrier between the gas and the path's start wasn't searched for in DFT.", "zero_point_terms": "They are harmonic, from the vibrations of 18 atoms at and around the reacting bonds, with all the others held. Each is for r²SCAN+rVV10's own states, and needn't suit a method whose value is between others. None is given for a value whose free molecule isn't wholly among those atoms.", "warnings": "The optimiser's points go through the program's interface for dynamics, which can warn of a trajectory's energy whenever the search jumps to an unrelated structure. A real change of electronic state at a given structure shows against its single point, and is then listed as a doubt."}, "known_errors": ["This sort of step hasn't been checked against measurements. Where 17 of our saddles' energies from the gas were set against experiments, mostly for small molecules on silicon and metals, r²SCAN+rVV10 was off by 0.38 eV on average (70% of their mean size), and too low in 16. On the same structures the error was 0.30 eV (55%) in rev-vdW-DF2, 0.28 eV (51%) in RPBE.", "In 94 random steps of this kind, a second search with two to four times the tries found a path more than 0.1 eV lower, or one with no barrier, in 6, where barriers averaged 1.0 eV. Six slower ones hadn't ended, and neither search can find a mechanism that wasn't among its routes.", "On our structures, mostly of non-metals, VASP's single points repeated 133 of r²SCAN+rVV10's barriers to 0.008 eV on average (1% of their mean size), and 159 reaction energies to 0.012 eV (1%). A finer k-mesh moved such values by under 0.01 eV on average (under 1%), and by 0.17 eV at most.", "Energies are electronic ones, extrapolated to no smearing, with no zero-point, thermal or entropy terms and no spin–orbit coupling. They hold for this slab and coverage, and the slab's size wasn't varied for this case."], "doubts": ["Some of these results are doubtful; see the notes after them."], "reacting_bonds": {"site_and_mechanism": "the two bonds swap partners", "bonds_to_form": ["B117–N114", "C118–H115"], "bonds_to_break": ["B117–C118", "N114–H115"]}, "outcome": "Two saddles were found on the path.", "values": [{"quantity": "barrier", "definition": "The energy of saddle 2 less that of intermediate 2. It's the path's largest rise from a minimum to a later saddle.", "eV": {"r²SCAN+rVV10": 1.18, "HSE06-D3(BJ)": 1.25, "rev-vdW-DF2": 1.14, "RPBE": 1.17, "ωB97M-V": 1.35}, "agreement": "The slab's 4 methods with dispersion span 0.21 eV, or 18% of r²SCAN+rVV10's value.", "zero_point_term_to_add_eV": {"r²SCAN+rVV10": -0.14}}, {"quantity": "saddle's energy from the gas", "definition": "The energy of saddle 2 less that of the reactants apart. It's negative where the saddle lies below the gas's level.", "eV": {"r²SCAN+rVV10": -0.8, "HSE06-D3(BJ)": -0.92, "rev-vdW-DF2": -0.59, "RPBE": 0.68, "ωB97M-V": -0.75}, "agreement": "The slab's 4 methods with dispersion agree on the sign, and span 0.33 eV, or 41% of r²SCAN+rVV10's value. RPBE, without dispersion, has the opposite sign to r²SCAN+rVV10."}, {"quantity": "reverse barrier", "definition": "The energy of saddle 2 less that of the path's end. It's the largest such rise on the way back from the path's end.", "eV": {"r²SCAN+rVV10": 1.21, "HSE06-D3(BJ)": 1.26, "rev-vdW-DF2": 1.19, "RPBE": 1.36, "ωB97M-V": 1.38}, "agreement": "The slab's 4 methods with dispersion span 0.19 eV, or 16% of r²SCAN+rVV10's value.", "zero_point_term_to_add_eV": {"r²SCAN+rVV10": -0.1}}, {"quantity": "adsorption energy", "definition": "The energy of the adsorbed complex less that of the reactants apart. It's negative where the gas binds. In that state N114–B117 formed already, though none of the step's bonds has parted. The value includes a change of the surface's own, in which Ga3–N114 parted. Only places near the reacting sites were searched.", "eV": {"r²SCAN+rVV10": -1.62, "HSE06-D3(BJ)": -1.85, "rev-vdW-DF2": -1.42, "RPBE": -0.21, "ωB97M-V": -1.69}, "agreement": "The slab's 4 methods with dispersion agree on the sign, and span 0.43 eV, or 27% of r²SCAN+rVV10's value. RPBE, without dispersion, has the same sign as r²SCAN+rVV10."}, {"quantity": "reaction energy", "definition": "The energy of the products apart less that of the reactants apart. It's negative where the step releases energy. The surface after was relaxed from this path's end, and may not be in its lowest form.", "eV": {"r²SCAN+rVV10": -1.54, "HSE06-D3(BJ)": -1.68, "rev-vdW-DF2": -1.41, "RPBE": -0.89, "ωB97M-V": -1.63}, "agreement": "The slab's 4 methods with dispersion agree on the sign, and span 0.27 eV, or 18% of r²SCAN+rVV10's value. RPBE, without dispersion, has the same sign as r²SCAN+rVV10."}, {"quantity": "reaction energy to the lowest product found", "definition": "The same equation's energy, to the lowest product of a separate search over sites and conformers, which a learned potential proposed and DFT relaxed. No path to that product was calculated. This case's series take this value. In it N114 is bonded to H116, B117 and Ga2; B117 is bonded to N114, C132 and C125.", "eV": {"r²SCAN+rVV10": -1.68, "HSE06-D3(BJ)": -1.83, "rev-vdW-DF2": -1.5, "RPBE": -0.98, "ωB97M-V": -1.76}, "agreement": "The slab's 4 methods with dispersion agree on the sign, and span 0.33 eV, or 20% of r²SCAN+rVV10's value. RPBE, without dispersion, has the same sign as r²SCAN+rVV10."}, {"quantity": "reaction energy before anything leaves", "definition": "The energy of the path's end less that of the reactants apart.", "eV": {"r²SCAN+rVV10": -2.01, "HSE06-D3(BJ)": -2.18, "rev-vdW-DF2": -1.77, "RPBE": -0.68, "ωB97M-V": -2.14}, "agreement": "The slab's 4 methods with dispersion agree on the sign, and span 0.41 eV, or 20% of r²SCAN+rVV10's value. RPBE, without dispersion, has the same sign as r²SCAN+rVV10."}, {"quantity": "desorption energy of what leaves", "definition": "The energy of the products apart less that of the path's end. It includes the surface's relaxation afterwards, and no barrier to it was searched for.", "eV": {"r²SCAN+rVV10": 0.47, "HSE06-D3(BJ)": 0.5, "rev-vdW-DF2": 0.36, "RPBE": -0.21, "ωB97M-V": 0.5}, "agreement": "The slab's 4 methods with dispersion agree on the sign, and span 0.14 eV, or 30% of r²SCAN+rVV10's value. RPBE, without dispersion, has the opposite sign to r²SCAN+rVV10.", "zero_point_term_to_add_eV": {"r²SCAN+rVV10": -0.03}}], "rate_constants": {"about": "log₁₀ of rates in s⁻¹ over one saddle at one site, by harmonic transition-state theory. Each takes its method's energies, and r²SCAN+rVV10's quantum vibrations of the atoms that the zero-point terms cover, with those under 50 cm⁻¹ raised to that. The spread is that of the methods with dispersion. It isn't the whole error, since tunnelling, other paths, anharmonic motion and the other atoms' entropy are left out. None is given where a barrier is too low for the theory, or from a molecule that the method binds by under 3kT. They haven't been checked against measurements, and aren't rates of growth or etching.", "tables": [{"of": "From intermediate 2 over saddle 2.", "rates": [{"celsius": 700, "log10_per_second": {"r²SCAN+rVV10": 7.5, "HSE06-D3(BJ)": 7.1, "rev-vdW-DF2": 7.7, "RPBE": 7.5, "ωB97M-V": 6.6}, "spread_in_decades": 1.1}, {"celsius": 900, "log10_per_second": {"r²SCAN+rVV10": 8.5, "HSE06-D3(BJ)": 8.1, "rev-vdW-DF2": 8.6, "RPBE": 8.5, "ωB97M-V": 7.7}, "spread_in_decades": 0.9}, {"celsius": 1100, "log10_per_second": {"r²SCAN+rVV10": 9.1, "HSE06-D3(BJ)": 8.9, "rev-vdW-DF2": 9.3, "RPBE": 9.2, "ωB97M-V": 8.5}, "spread_in_decades": 0.8}]}, {"of": "Backwards from the path's end over saddle 2. The molecule can desorb instead, so this doesn't rank gases by how readily they react.", "rates": [{"celsius": 700, "log10_per_second": {"r²SCAN+rVV10": 5.9, "HSE06-D3(BJ)": 5.6, "rev-vdW-DF2": 6.0, "RPBE": null, "ωB97M-V": 4.9}, "spread_in_decades": 1.1}, {"celsius": 900, "log10_per_second": {"r²SCAN+rVV10": 6.9, "HSE06-D3(BJ)": 6.6, "rev-vdW-DF2": 7.0, "RPBE": null, "ωB97M-V": 6.1}, "spread_in_decades": 0.9}, {"celsius": 1100, "log10_per_second": {"r²SCAN+rVV10": 7.6, "HSE06-D3(BJ)": 7.4, "rev-vdW-DF2": null, "RPBE": null, "ωB97M-V": 6.9}}]}]}, "notes": ["The search met a form of the surface 0.08 eV below the one that it began from, and energies count from the lower. A state that doesn't share that form may be too high by about as much.", "Where two minima follow each other on the path, the saddle between them wasn't located. They can differ in conformation or in bonding."], "states": {"about": "All of these are r²SCAN+rVV10's, unless a key names another method. An atom's number is its place in the cell, and a bonded neighbour is any atom within about 1.3 times the sum of the covalent radii, which at a saddle can be a mere contact. Energies count from the surface before the step, with any arriving gas far away. An imaginary wavenumber is from DFT's curvature along a direction that the optimiser's model gave, so its size is a lower limit. Stiff vibrations are the harmonic ones above 1300 cm⁻¹, of the atoms around the reacting bonds alone. A slab's gap and edges are those of the whole thin slab at its k-points, surface states and underside included, so they aren't the material's own. Those points omit Γ, so they can overstate even the slab's gap, and serve only to compare states. Where a molecule has no bound empty level, its LUMO is a state of its box. The dipole is the whole cell's, and is positive where its positive end is on top.", "in_order": [{"state": "the surface before the step", "is": "a minimum", "lengths_Å": {"N114–H115": 1.02}, "stiff_vibrations_per_cm": [1561, 3441, 3538], "bonded_neighbours_Å": {"N114": "H116 1.02, H115 1.02, Ga2 2.02, Ga3 2.15", "H115": "N114 1.02"}, "bader_charges_e": {"N114": -1.27, "H115": 0.39}, "gap_eV": {"r²SCAN+rVV10": 2.52, "HSE06-D3(BJ)": 3.35}, "band_edges_from_the_vacuum_eV": {"r²SCAN+rVV10": {"highest_filled": -5.25, "lowest_empty": -2.73}, "HSE06-D3(BJ)": {"highest_filled": -5.68, "lowest_empty": -2.33}}, "dipole_e_Å": 0.55}, {"state": "the arriving gas", "is": "a molecule of BC₆H₁₅", "lengths_Å": {"B117–C118": 1.57}, "bonded_neighbours_Å": {"B117": "C132 1.57, C125 1.57, C118 1.57", "C118": "H123 1.09, H124 1.10, C119 1.54, B117 1.57"}, "bader_charges_e": {"B117": 2.05, "C118": -0.62}, "homo_lumo_gap_eV": {"r²SCAN+rVV10": 5.88, "HSE06-D3(BJ)": 6.75}}, {"state": "the adsorbed complex", "is": "a minimum off the path, the lowest that was found with the gas whole, which may lie at another site", "energy_eV": -1.62, "lengths_Å": {"B117–C118": 1.67, "B117–N114": 1.65, "H123–Ga1": 1.97}, "bonded_neighbours_Å": {"Ga1": "N5 1.85, N22 1.93, N21 1.93, H123 1.97, C118 2.44", "N114": "H116 1.02, H115 1.03, B117 1.65, Ga2 1.95", "B117": "C132 1.62, C125 1.62, C118 1.67, N114 1.65", "C118": "H124 1.11, H123 1.11, C119 1.53, B117 1.67, Ga1 2.44", "H123": "C118 1.11, Ga1 1.97"}, "bader_charges_e": {"Ga1": 1.62, "N114": -1.38, "B117": 2.02, "C118": -0.55, "H123": -0.06, "sum over the atoms from the gas": 0.02}, "gap_eV": {"r²SCAN+rVV10": 2.48, "HSE06-D3(BJ)": 3.37}, "dipole_e_Å": -0.01, "other_bonds_since_the_reactants": "Ga1–C118 and Ga1–H123 formed, and Ga3–N114 parted"}, {"state": "the path's start", "is": "a minimum", "energy_eV": -1.58, "lengths_Å": {"B117–N114": 1.65, "C118–H115": 2.96, "B117–C118": 1.67, "N114–H115": 1.03}, "other_bonds_since_the_reactants": "Ga1–C118 and Ga1–H123 formed, and Ga3–N114 parted"}, {"state": "saddle 1", "is": "a saddle", "energy_eV": -1.29, "lengths_Å": {"B117–N114": 1.6, "C118–H115": 3.09, "B117–C118": 1.95, "N114–H115": 1.04}, "angles_deg": {"C118–B117–N114": 102, "H115–N114–B117": 110, "B117–C118–H115": 45, "N114–H115–C118": 62}, "imaginary_wavenumber_per_cm": 462, "bonded_neighbours_Å": {"N114": "H116 1.02, H115 1.04, B117 1.60, Ga2 1.99", "H115": "N114 1.04", "B117": "N114 1.60, C132 1.60, C125 1.61, C118 1.95", "C118": "H124 1.08, H123 1.09, C119 1.52, B117 1.95, Ga1 2.10"}, "bader_charges_e": {"N114": -1.44, "H115": 0.44, "B117": 1.98, "C118": -0.6}, "gap_eV": {"r²SCAN+rVV10": 2.32, "HSE06-D3(BJ)": 3.16}, "dipole_e_Å": 0.36, "other_bonds_since_the_reactants": "Ga1–C118 formed, and Ga3–N114 parted"}, {"state": "intermediate 1", "is": "a minimum", "energy_eV": -1.64, "lengths_Å": {"B117–N114": 1.49, "C118–H115": 4.23, "B117–C118": 3.26, "N114–H115": 1.04}, "other_bonds_since_the_reactants": "Ga1–C118 formed, and Ga3–N114 parted"}, {"state": "intermediate 2", "is": "a minimum", "energy_eV": -1.98, "lengths_Å": {"B117–N114": 1.46, "C118–H115": 2.26, "B117–C118": 4.14, "N114–H115": 1.02}, "bonded_neighbours_Å": {"N114": "H115 1.02, H116 1.04, B117 1.46, Ga2 2.09", "H115": "N114 1.02", "B117": "N114 1.46, C125 1.57, C132 1.57", "C118": "H124 1.09, H123 1.10, C119 1.53, Ga1 2.00"}, "bader_charges_e": {"N114": -1.59, "H115": 0.43, "B117": 2.13, "C118": -0.36}, "gap_eV": {"r²SCAN+rVV10": 2.25, "HSE06-D3(BJ)": 3.07}, "dipole_e_Å": 0.86, "other_bonds_since_the_reactants": "Ga1–C118 formed, and Ga3–N114 parted"}, {"state": "saddle 2", "is": "a saddle", "energy_eV": -0.8, "lengths_Å": {"B117–N114": 1.44, "C118–H115": 1.34, "B117–C118": 3.41, "N114–H115": 1.47}, "angles_deg": {"C118–B117–N114": 50, "H115–N114–B117": 117, "B117–C118–H115": 37, "N114–H115–C118": 150}, "imaginary_wavenumber_per_cm": 1250, "bonded_neighbours_Å": {"N114": "H116 1.03, B117 1.44, Ga2 1.94", "H115": "C118 1.34", "B117": "N114 1.44, C132 1.58, C125 1.58", "C118": "H124 1.09, H123 1.09, H115 1.34, C119 1.55, Ga1 2.29"}, "bader_charges_e": {"N114": -1.67, "H115": 0.34, "B117": 2.12, "C118": -0.38}, "gap_eV": {"r²SCAN+rVV10": 2.57, "HSE06-D3(BJ)": 3.41}, "dipole_e_Å": 0.63, "other_bonds_since_the_reactants": "Ga1–C118 formed, and Ga3–N114 parted"}, {"state": "the path's end", "is": "a minimum", "energy_eV": -2.01, "lengths_Å": {"B117–N114": 1.41, "C118–H115": 1.11, "B117–C118": 4.59, "N114–H115": 3.52}, "bonded_neighbours_Å": {"N114": "H116 1.02, B117 1.41, Ga2 1.87", "H115": "C118 1.11", "B117": "N114 1.41, C132 1.59, C125 1.60", "C118": "H123 1.09, H124 1.09, H115 1.11, C119 1.52"}, "bader_charges_e": {"N114": -1.71, "H115": -0.04, "B117": 2.11, "C118": 0.01}, "gap_eV": {"r²SCAN+rVV10": 2.75, "HSE06-D3(BJ)": 3.59}, "dipole_e_Å": 0.36, "other_bonds_since_the_reactants": "Ga3–N114 parted"}, {"state": "the surface after the step", "is": "a minimum", "lengths_Å": {"B117–N114": 1.41}, "stiff_vibrations_per_cm": [1377, 1463, 1471, 2949, 2993, 3019, 3066, 3454], "bonded_neighbours_Å": {"N114": "H116 1.02, B117 1.41, Ga2 1.87", "B117": "N114 1.41, C132 1.59, C125 1.60"}, "bader_charges_e": {"N114": -1.71, "B117": 2.11}, "gap_eV": {"r²SCAN+rVV10": 2.72, "HSE06-D3(BJ)": 3.55}, "band_edges_from_the_vacuum_eV": {"r²SCAN+rVV10": {"highest_filled": -5.89, "lowest_empty": -3.18}, "HSE06-D3(BJ)": {"highest_filled": -6.35, "lowest_empty": -2.8}}, "dipole_e_Å": 0.16, "other_bonds_since_the_reactants": "Ga3–N114 parted"}, {"state": "the leaving gas", "is": "a molecule of C₂H₆", "lengths_Å": {"C118–H115": 1.09}, "bonded_neighbours_Å": {"H115": "C118 1.09", "C118": "H123 1.09, H115 1.09, H124 1.09, C119 1.52"}, "bader_charges_e": {"H115": -0.02, "C118": 0.06}, "homo_lumo_gap_eV": {"r²SCAN+rVV10": 8.37, "HSE06-D3(BJ)": 8.77}}]}, "structures": {"about": "Positions in Å of the reacting groups and the atoms that hold them, with the vacuum along +z. The slab is periodic in its plane, so two bonded atoms may be printed a cell apart. The minima and saddles are r²SCAN+rVV10's.", "the path's start": "Ga1 1.60 2.68 13.80; Ga2 4.74 2.54 13.93; N114 4.66 1.82 15.73; H115 4.70 0.81 15.57; H116 5.53 2.04 16.22; B117 3.47 2.16 16.82; C118 2.00 1.89 16.09; C119 0.84 1.31 16.91; H120 1.11 0.31 17.28; H121 0.62 1.93 17.78; H122 -0.07 1.19 16.33; H123 1.68 2.91 15.77; H124 2.15 1.17 15.26; C125 3.65 3.72 17.22; C126 2.71 4.21 18.32; H127 2.86 5.26 18.57; H128 1.67 4.09 18.02; H129 2.85 3.63 19.24; H130 4.69 3.94 17.52; H131 3.46 4.35 16.33; C132 3.70 1.12 18.05; C133 5.03 1.28 18.80; H134 5.14 0.56 19.61; H135 5.89 1.12 18.14; H136 5.13 2.28 19.23; H137 2.89 1.23 18.78; H138 3.61 0.09 17.69", "saddle 1": "Ga1 1.60 2.65 13.92; Ga2 4.73 2.54 13.89; N114 4.73 1.72 15.71; H115 4.77 0.72 15.43; H116 5.63 1.91 16.13; B117 3.65 1.93 16.87; C118 1.98 1.97 15.86; C119 0.70 1.88 16.68; H120 0.05 1.10 16.27; H121 0.87 1.63 17.73; H122 0.15 2.82 16.66; H123 2.51 2.92 15.84; H124 2.35 1.04 15.44; C125 3.93 3.35 17.57; C126 2.92 3.76 18.65; H127 3.20 4.70 19.13; H128 1.92 3.90 18.22; H129 2.84 3.00 19.43; H130 4.93 3.31 18.02; H131 3.99 4.16 16.83; C132 3.55 0.64 17.80; C133 4.82 0.40 18.62; H134 4.75 -0.50 19.24; H135 5.70 0.26 17.97; H136 5.04 1.24 19.28; H137 2.71 0.73 18.49; H138 3.34 -0.25 17.19", "saddle 2": "Ga1 1.63 2.64 13.92; Ga2 4.72 2.56 13.86; N114 4.34 1.88 15.63; H115 2.88 2.03 15.54; H116 4.54 0.88 15.52; B117 4.98 2.50 16.76; C118 1.67 1.98 16.12; C119 0.12 2.10 16.19; H120 -0.37 1.31 15.63; H121 -0.18 1.99 17.23; H122 -0.23 3.09 15.86; H123 2.05 2.69 16.86; H124 1.91 0.96 16.44; C125 4.59 3.99 17.16; C126 4.18 4.14 18.63; H127 3.92 5.17 18.87; H128 3.32 3.52 18.87; H129 4.99 3.84 19.30; H130 5.47 4.63 16.98; H131 3.78 4.37 16.53; C132 6.12 1.73 17.53; C133 7.41 1.77 16.69; H134 8.27 1.36 17.23; H135 7.31 1.16 15.78; H136 7.67 2.80 16.41; H137 6.33 2.16 18.51; H138 5.85 0.68 17.70", "the path's end": "Ga1 1.60 2.70 13.69; Ga2 4.77 2.55 13.98; N114 5.04 1.94 15.73; H115 1.58 1.36 15.43; H116 5.13 0.92 15.68; B117 5.83 2.55 16.72; C118 1.31 1.86 16.38; C119 -0.20 2.04 16.52; H120 -0.74 1.16 16.17; H121 -0.48 2.21 17.55; H122 -0.54 2.92 15.96; H123 1.86 2.79 16.49; H124 1.71 1.15 17.11; C125 5.77 4.13 16.96; C126 6.24 4.61 18.33; H127 6.13 5.69 18.45; H128 5.68 4.14 19.14; H129 7.30 4.38 18.49; H130 6.40 4.61 16.19; H131 4.74 4.48 16.79; C132 6.92 1.68 17.48; C133 8.21 1.78 16.64; H134 9.06 1.26 17.09; H135 8.06 1.29 15.67; H136 8.51 2.83 16.49; H137 7.13 2.02 18.50; H138 6.63 0.62 17.54"}, "notes_on_the_results": {"doubts": ["As relaxed, the surface differs from the surface as it was built and described: it has gained 1 Ga–N bond.", "The barrier counts from a well 0.36 eV below the whole adsorbed gas, in which a ligand has passed to the surface (Ga1–C118 formed). It isn't that of a direct exchange."]}, "run_times": ["relaxations with the learned potential PET-MAD and D3(BJ) (116 atoms): 81 s on 8 vCPUs (AMD EPYC).", "search for the step's paths with the learned potential PET-MAD and D3(BJ) (138 atoms): 7,158 s on 16 vCPUs (AMD EPYC).", "r²SCAN+rVV10 relaxation in our DFT code, with the learned potential PET-MAD choosing the steps, 9 runs (116 to 138 atoms): 61 to 232 s each on 16 vCPUs (AMD EPYC, AMD EPYC 9R45, Intel Xeon, Intel Xeon 6975P-C).", "r²SCAN+rVV10 single point in our DFT code, with a search for lower electronic states, 15 runs (116 to 138 atoms): 109 to 443 s each on 16 vCPUs (AMD EPYC, Intel Xeon).", "r²SCAN+rVV10 relaxation of a molecule in our DFT code, with the learned potential PET-MAD choosing the steps, 2 runs (8 to 22 atoms): 60 to 72 s each on 8 vCPUs (AMD EPYC, Intel Xeon).", "r²SCAN+rVV10 single point of a molecule in our DFT code, with a search for lower electronic states, 2 runs (8 to 22 atoms): 17 to 29 s each on 8 vCPUs (AMD EPYC).", "r²SCAN+rVV10 search for saddles and their ends in our DFT code, with the learned potential PET-MAD choosing the steps (138 atoms): 3,432 s on 16 vCPUs (Intel Xeon 6975P-C).", "search for the lowest product with the learned potential PET-MAD and D3(BJ) (138 atoms): 404 s on 16 vCPUs (Intel Xeon).", "rev-vdW-DF2 single point in our DFT code, with a search for lower electronic states, 2 runs (116 to 130 atoms): 81 to 218 s each on 16 vCPUs (AMD EPYC, Intel Xeon).", "RPBE single point in our DFT code, with a search for lower electronic states, 2 runs (116 to 130 atoms): 71 to 145 s each on 16 vCPUs (AMD EPYC, Intel Xeon).", "HSE06-D3(BJ) single point in our DFT code, with a search for lower electronic states, 2 runs (116 to 130 atoms): 25 to 28 s each on one H100.", "ωB97M-V single point in our DFT code, with a search for lower electronic states, 2 runs (116 to 130 atoms): 68 to 80 s each on one H100.", "rev-vdW-DF2 single point of a molecule in our DFT code, with a search for lower electronic states, 2 runs (8 to 22 atoms): 12 to 21 s each on 8 vCPUs (AMD EPYC).", "RPBE single point of a molecule in our DFT code, with a search for lower electronic states, 2 runs (8 to 22 atoms): 7 to 11 s each on 8 vCPUs (AMD EPYC).", "HSE06-D3(BJ) single point of a molecule in our DFT code, with a search for lower electronic states, 2 runs (8 to 22 atoms): 13 to 25 s each on 8 vCPUs (AMD EPYC).", "ωB97M-V single point of a molecule in our DFT code, with a search for lower electronic states, 2 runs (8 to 22 atoms): 33 to 162 s each on 8 vCPUs (AMD EPYC, Intel Xeon).", "rev-vdW-DF2 single points on 6 structures in our DFT code, with a search for lower electronic states (138 atoms): 1,103 s on 16 vCPUs (Intel Xeon).", "RPBE single points on 6 structures in our DFT code, with a search for lower electronic states (138 atoms): 2,348 s on 16 vCPUs (Intel Xeon).", "HSE06-D3(BJ) single points on 6 structures in our DFT code, with a search for lower electronic states (138 atoms): 5,354 s on 16 vCPUs (AMD EPYC 9R45).", "a run of our DFT code that needed more memory (130 atoms): 1,656 s on 16 vCPUs (AMD EPYC).", "ωB97M-V single points on 6 structures in our DFT code, with a search for lower electronic states (138 atoms): 16,459 s on 32 vCPUs (Intel Xeon).", "r²SCAN+rVV10 force constants by finite differences in our DFT code, 7 runs (116 to 138 atoms): 408 to 2,814 s each on 16 vCPUs (AMD EPYC).", "r²SCAN+rVV10 force constants by finite differences in our DFT code, 2 runs (8 to 22 atoms): 165 to 412 s each on 8 vCPUs (AMD EPYC, Intel Xeon)."]}